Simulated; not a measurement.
{"formula": "SrLaRh", "space_group": "R-3m", "property": "optical response and colour of a metal", "method": {"name": "r²SCAN+rVV10", "program": "dft", "known_error": "In our tests on 21 metals, its reflectance near 633 nm missed the measured one by 4 percentage points in the median, but by 19 to 28 in copper, TiN and AuAl₂, and in an earlier test by 38 in VN."}, "notes": ["The spectrum is that of independent particles, without local fields or spin–orbit coupling. The free electrons' damping isn't calculated, but taken as 0.1 eV. The transitions between bands are smeared by 0.1 eV, and their lifetimes, which would smooth peaks and dips, are left out.", "A reflectance is a flat surface's at normal incidence, and the colour is that of its mirror reflection in daylight. They and ε are means over polarisations. The film is free-standing and has that mean ε, and the sunlight is AM1.5G. The sphere is far smaller than the wavelength, and a value for a range is a mean over photon energy. The dip is the lowest clear local minimum from 390 to 750 nm, and its place is only rough.", "Local fields would change ε most for light polarised perpendicular to its layers. r²SCAN+rVV10 misplaces the f levels of La, so the transitions from or to them are unreliable.", "The lowest plasmon is taken as the first energy at which ε₁ rises through zero with an ε₂ under 2, or under 5 if that zero is sharp. The strongest peak of energy loss can lie far higher. Over 8 eV ε₁ often grazes zero, so the plasmon can be many eV wide, and another zero could have counted. Its energy hasn't been tested against measurement."], "values": {"unscreened_plasma_energy_of_free_electrons_eV": 2.46, "polarisation_of_plasmon_and_onset": "none, as they are those of the mean ε", "lowest_plasmon_eV": 10.08, "interband_onset_eV": null, "reflectance_percent": {"450 nm": 46, "550 nm": 45, "633 nm": 44, "650 nm": 45}, "permittivity_at_633_nm": {"ε1": 1.3, "ε2": 12}, "dip_in_reflectance": {"wavelength_nm": 600, "reflectance_percent": 42}, "interband_ε2": {"0.5 eV": 46, "0.75 eV": 31, "1 eV": 26, "1.25 eV": 21, "1.5 eV": 17, "2 eV": 12, "3 eV": 10, "5 eV": 4.0}, "colour_CIELAB": {"L*": 73, "a*": -3, "b*": -2, "C*": 3}, "sunlight_absorbed_by_an_opaque_piece_percent": 49, "daylight_through_a_10_nm_film_percent": 33, "width_of_hyperbolic_range_eV": 0.0, "absorption_of_a_small_sphere_in_water_um2_per_um3": {"400 to 700 nm": 20, "700 to 1350 nm": 7.7}, "mean_interband_ε2_from_800_to_2500_nm": 27}, "structure": {"cell": {"a": 4.175, "c": 41.202}, "sites": [["Sr", "6c", 0, 0, 0.2119], ["La", "6c", 0, 0, 0.3767], ["Rh", "6c", 0, 0, 0.0757]], "relaxed_in": "r²SCAN+rVV10", "starting_structure": "a calculated one from the Alexandria database"}, "ground_state": {"method": "r²SCAN+rVV10", "program": "dft", "energy_above_hull_meV_per_atom": 127, "magnetic_order": "none"}, "notes_on_the_results": {"notes": ["The free electrons' plasma energy is 2.46 eV (2.4 across c and 2.5 along c). The mean ε₁ first rises through zero at 0.94 eV, but with an ε₂ of 27 that is too damped to count as a plasmon. The lowest zero that is sharp, or has little loss, is the plasmon at 10.08 eV.", "Up to 8 eV, the mean ε₂ of the transitions between bands has a local peak of 3.4 at 6.9 eV. It is already over 1 at 0.3 eV, the lowest energy that is looked at, so no onset is given. A clear window, in which it stays under 1 just above the plasmon, is looked for only where the plasmon lies under 5 eV.", "At 633 nm, depending on the polarisation, it reflects 45% across c and 41% along c, a contrast of 4 points.", "The absorption of a small sphere of it in water has no strong, clear peak between 0.5 and 5 eV, but rises to 123 μm² per μm³ by 5 eV. The sphere's plasmon needs ε₁ near −3.5 and a small ε₂.", "From 2.55 eV to 3.22 eV, ε₁ is negative for one polarisation and positive for another, and that is the widest of several such stretches. But to count as hyperbolic it has to be larger in size than ε₂ in both, and no such range is 0.05 eV wide. Within that stretch it comes nearest at 2.72 eV, where ε is −2.7 + 12i across c and 1.1 + 9.1i along c."]}, "run_times": {"this_property": ["r²SCAN+rVV10 single point with independent-particle optics (6 atoms, 392 k-points, 139 bands, k·p interpolation between the k-points): 98 s on 4 vCPUs (Intel Xeon)."]}}